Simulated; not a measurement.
{"formula": "MoMnRh14", "space_group": "P4/mmm", "property": "orbital make-up of the electronic states", "method": {"name": "r²SCAN, with Löwdin's projections of the states", "program": "our DFT code", "known_error": "In our tests on 61 crystals, our DFT code and VASP agreed within 0.05 eV on a centre and 1 point on a share nine times in ten, but another choice of orbitals often changes a share by 10 to 60% of itself, and typically moves a centre by 0.1 eV, or by 0.3 for an early metal's d and 0.7 for a metal's p."}, "notes": ["Our DFT code projects the states on free atoms' orbitals, made orthogonal by Löwdin's method, and our own script averages over energy, so counts and shares are approximate.", "A shell's centre is the mean energy of the middle 80% of its filled states, over all its element's atoms, and its marks are the means around their 10% and 90% points. Its count includes its share of the bonds, so a formally empty shell has one too.", "Energies are from the Fermi level, and states are counted down to −12 eV, or −17 for Mo 4d. A shell may have gaps between its marks, so its centre is a mean and needn't be a level. Weight in a distant band can pull a mark far out, and the centre too.", "Densities of states are of both spins, and are converged to about 5%, except beside narrow peaks and in dips. Those at the Fermi level are averaged over about 0.1 eV, so beside a steep edge they take in its tail.", "The rest of the states lies in shells that aren't named, such as most elements' outer s, or in no orbital, as between the atoms. Most metals' empty p shells aren't projected on, so their neighbours' counts and shares take in part of that weight.", "The remaining notes are on the crystal's structure and ground state.", "r²SCAN can give a metal moments that are too large, or that the real one lacks, and can choose the wrong order."], "structure": {"cell": {"a": 5.393, "c": 7.6}, "sites": [["Mo", "1a", 0, 0, 0], ["Mn", "1c", 0.5, 0.5, 0], ["Rh", "1b", 0, 0, 0.5], ["Rh", "1d", 0.5, 0.5, 0.5], ["Rh", "2e", 0, 0.5, 0.5], ["Rh", "2f", 0, 0.5, 0], ["Rh", "8r", 0.2489, 0.2489, 0.2487]], "relaxed_in": "r²SCAN", "starting_structure": "a calculated one from the Alexandria database"}, "values": {"filled_shells": {"Mo 4d": {"electrons_per_atom": 5.0, "centre_eV": -3.34, "lower_mark_eV": -5.6, "upper_mark_eV": -0.7}, "Mn 3d": {"electrons_per_atom": 5.5, "centre_eV": -2.82, "lower_mark_eV": -5.0, "upper_mark_eV": -0.8}, "Rh 4d": {"electrons_per_atom": 8.2, "centre_eV": -3.06, "lower_mark_eV": -5.4, "upper_mark_eV": -0.7}}, "states_at_the_fermi_level_per_eV_per_atom": 1.12, "mean_states_per_eV_per_atom_in_ranges_from_the_fermi_level": {"−1.5 to 0 eV": 1.26, "−0.3 to 0 eV": 1.12, "0 to 0.3 eV": 1.18, "0 to 1.5 eV": 0.96}, "shares_at_the_fermi_level_percent": {"Rh 4d": 89, "Mo 4d": 3, "Mn 3d": 3, "the rest": 5}, "states_at_the_fermi_level_per_eV_per_atom_of_its_element": {"Mo 4d": 0.62, "Mn 3d": 0.45, "Rh 4d": 1.13}}, "ground_state": {"method": "r²SCAN", "program": "our DFT code", "energy_above_hull_meV_per_atom": 32, "magnetic_order": "antiferromagnetic"}, "notes_on_the_results": {"notes": ["Within 1.5 eV of the Fermi level the density of states, per eV and atom and averaged over about 0.1 eV, is highest (1.52) at −1.15 eV. Within 1.5 eV of the Fermi level it is lowest (0.46) at +1.20 eV."]}, "run_times": {"this_property": ["Our DFT code, r²SCAN single point with density of states (32 atoms, 5×5×5 k-mesh, 10×10×10 k-mesh for the density of states, spin-polarised): 4.7 min on 16 vCPUs (Intel Xeon)."]}}